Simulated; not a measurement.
{"formula": "BiSbOSe2", "space_group": "P4/nmm", "property": "electric field gradients and quadrupole couplings", "method": {"name": "r²SCAN+rVV10", "program": "dft", "known_error": "In our tests on 74 crystals, 83 quadrupole couplings of various elements lay typically 10% from the measured ones, and within 25% four times in five, though small ones can be far off."}, "notes": ["The gradients are for atoms at rest. Vzz is the tensor's principal value of largest size. A coupling is the size of eQVzz/h, for the isotope's tabulated quadrupole moment Q (Stone, IAEA, INDC(NDS)-0833, 2021, and for Bi arXiv:2503.19488). A site's number counts its element's sites in the structure's order. The gradients are calculated with harder PAW data than usual, which can change the gradients at elements other than Bi by about a tenth.", "Spin–orbit coupling is left out, which can move the gradients at and beside Bi and Sb. In our tests it moved some heavy elements' by next to nothing, and Bi's in Bi₂Se₃ by over half.", "The remaining notes are on the crystal's structure and ground state.", "The ground state's two gaps alone don't show whether spin–orbit coupling has inverted the bands.", "Without spin–orbit coupling, the gap in r²SCAN+rVV10 of a compound of Pb, Bi or Po can be far wider than the real one, as it is in PbTe and Bi₂Te₃."], "values": {"sites": {"Bi": {"Vzz_1e21_V_per_m2": -5.51, "asymmetry": 0.0, "Vzz_axis": "along c", "isotope": "209Bi", "quadrupole_coupling_size_MHz": 56.2, "highest_NQR_line_MHz": 9.36}, "Sb": {"Vzz_1e21_V_per_m2": -12.1, "asymmetry": 0.0, "isotope": "121Sb", "quadrupole_coupling_size_MHz": 159, "highest_NQR_line_MHz": 47.8}, "O": {"Vzz_1e21_V_per_m2": -1.29, "asymmetry": 0.0, "isotope": "17O", "quadrupole_coupling_size_MHz": 0.798, "highest_NQR_line_MHz": 0.239}, "Se1": {"Vzz_1e21_V_per_m2": -31.9, "asymmetry": 0.0}, "Se2": {"Vzz_1e21_V_per_m2": 25.0, "asymmetry": 0.0}}}, "structure": {"origin_choice": 2, "cell": {"a": 3.995, "c": 14.318}, "sites": [["Bi", "2c", 0.25, 0.25, 0.0866], ["Sb", "2c", 0.25, 0.25, 0.6341], ["O", "2a", 0.75, 0.25, 0], ["Se", "2c", 0.25, 0.25, 0.3907], ["Se", "2c", 0.25, 0.25, 0.8115]], "relaxed_in": "r²SCAN+rVV10", "starting_structure": "a calculated one from the Alexandria database"}, "ground_state": {"method": "r²SCAN+rVV10", "program": "dft", "energy_above_hull_meV_per_atom": 56, "magnetic_order": "none"}, "notes_on_the_results": {"notes": ["By Löwdin's projections, Bi's p orbital along the axis of Vzz holds 0.62 electrons, and the two across it 0.60 each on average. These counts move charge from anions to cations, so they compare only between sites with like neighbours, and to about 0.03 electron. In our tests an imbalance of under 0.2 electron followed the gradient poorly."]}, "run_times": {"this_property": ["r²SCAN+rVV10 single point with electric field gradients (10 atoms, 196 k-points, 800 eV cutoff): 40 s on 4 vCPUs (AMD EPYC).", "r²SCAN+rVV10 single point (10 atoms, 196 k-points): 21 s on 4 vCPUs (AMD EPYC).", "Together these used 4.1 vCPU-minutes."]}}